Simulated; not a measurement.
{"formula": "NiRh2S4", "space_group": "Imma", "property": "optical response and colour of a metal", "method": {"name": "r²SCAN", "program": "dft", "known_error": "In our tests on 21 metals, its reflectance near 633 nm missed the measured one by 4 percentage points in the median, but by 19 to 28 in copper, TiN and AuAl₂, and in an earlier test by 38 in VN."}, "notes": ["The spectrum is that of independent particles, without local fields or spin–orbit coupling. The free electrons' damping isn't calculated, but taken as 0.1 eV. The transitions between bands are smeared by 0.1 eV, and their lifetimes, which would smooth peaks and dips, are left out.", "A reflectance is a flat surface's at normal incidence, and the colour is that of its mirror reflection in daylight. They and ε are means over polarisations. The film is free-standing and has that mean ε, and the sunlight is AM1.5G. The sphere is far smaller than the wavelength, and a value for a range is a mean over photon energy.", "The lowest plasmon is taken as the first energy at which ε₁ rises through zero with an ε₂ under 2, or under 5 if that zero is sharp. The strongest peak of energy loss can lie far higher. Over 8 eV ε₁ often grazes zero, so the plasmon can be many eV wide, and another zero could have counted. Its energy hasn't been tested against measurement."], "structure": {"cell": {"a": 6.806, "b": 6.888, "c": 9.663}, "sites": [["Ni", "4c", 0.25, 0.25, 0.25], ["Rh", "4a", 0, 0, 0], ["Rh", "4e", 0, 0.25, 0.6273], ["S", "8h", 0, 0.0221, 0.2442], ["S", "8i", 0.2343, 0.25, 0.0133]], "relaxed_in": "r²SCAN", "starting_structure": "a calculated one from the Alexandria database"}, "values": {"unscreened_plasma_energy_of_free_electrons_eV": 3.3, "least_unscreened_plasma_energy_over_polarisations_eV": 2.92, "polarisation_of_plasmon_and_onset": "along b", "lowest_plasmon_eV": 22.32, "interband_onset_eV": null, "reflectance_percent": {"450 nm": 44, "550 nm": 46, "633 nm": 47, "650 nm": 47}, "permittivity_at_633_nm": {"ε1": 1.4, "ε2": 14}, "interband_ε2": {"0.5 eV": 45, "0.75 eV": 40, "1 eV": 33, "1.25 eV": 25, "1.5 eV": 20, "2 eV": 14, "3 eV": 14, "5 eV": 5.6}, "colour_CIELAB": {"L*": 74, "a*": 0, "b*": 2, "C*": 2}, "sunlight_absorbed_by_an_opaque_piece_percent": 46, "daylight_through_a_10_nm_film_percent": 32, "width_of_hyperbolic_range_eV": 0.0, "absorption_of_a_small_sphere_in_water_um2_per_um3": {"400 to 700 nm": 18, "700 to 1350 nm": 6.5}, "mean_interband_ε2_from_800_to_2500_nm": 32}, "ground_state": {"method": "r²SCAN", "program": "dft", "energy_above_hull_meV_per_atom": 79, "magnetic_order": "none"}, "notes_on_the_results": {"notes": ["The free electrons' plasma energy is 3.30 eV (3.4 along a, 3.5 along b and 2.9 along c). The plasmon is given for light polarised along b, where the crystal conducts best. That polarisation's ε₁ first rises through zero at 2.22 eV, but with an ε₂ of 13 that is too damped to count as a plasmon. The lowest zero that is sharp, or has little loss, is the plasmon at 22.32 eV. By axis, the lowest plasmons are: none under 8 eV (a zero at 0.83 eV is too damped) along a, none under 8 eV (a zero at 2.22 eV is too damped) along b and 5.63 eV (a zero at 0.71 eV is too damped) along c.", "For light polarised along b, the ε₂ of the transitions between bands is already over 1 at 0.3 eV, the lowest energy that is looked at, so no onset is given. A clear window, in which it stays under 1 just above the plasmon, is looked for only where the plasmon lies under 5 eV.", "At 633 nm, by axis, ε is 6.1 + 14i along a, −1.5 + 12i along b and −0.44 + 15i along c. Depending on the polarisation, it reflects 43% along a, 48% along b and 49% along c, a contrast of 7 points by the unrounded values.", "The absorption of a small sphere of it in water has no strong, clear peak between 0.5 and 5 eV, but rises to 80 μm² per μm³ by 5 eV. The sphere's plasmon needs ε₁ near −3.5 and a small ε₂.", "From 3.43 eV to 4.19 eV, ε₁ is negative for one polarisation and positive for another, and that is the widest of several such stretches. But to count as hyperbolic it has to be larger in size than ε₂ in both, and no such range is 0.05 eV wide. Within that stretch it comes nearest at 3.76 eV, where ε is −2.0 + 10i along a, 1.6 + 8.8i along b and −1.9 + 7.6i along c.", "The remaining notes are on the crystal's structure and ground state.", "The crystal lies 79 meV per atom above another structure of this formula, one from the Materials Project in space group Fd-3m."]}, "run_times": {"this_property": ["r²SCAN single point with independent-particle optics (14 atoms, 300 k-points, 150-point k-mesh for the optics, 176 bands, k·p interpolation between the k-points): 4.5 min on 4 vCPUs (Intel Xeon)."]}}